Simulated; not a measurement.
{"formula": "FePS3", "space_group": "C2/m", "property": "a calculation that gave no result", "of": {"calculation": "the dielectric response"}, "method": {"name": "the dielectric response, for the crystal as relaxed in r²SCAN+rVV10", "program": "dft"}, "notes": ["Perturbation theory here doesn't take r²SCAN+rVV10 with spin. So this calculation moves atoms for the vibrations and the Born charges, and takes the electronic permittivity from HSE06, or failing that from PBEsol. It also repeats the whole in PBEsol, for comparison.", "The remaining notes are on the crystal's structure and ground state.", "r²SCAN's large moments can open a gap in a chalcogenide or pnictide of Fe, Co or Ni that is really a metal, as FeSe is, though a real gap may also be over twice as wide.", "r²SCAN+rVV10 can choose the wrong magnetic order, or give one to a crystal that really has none."], "structure": {"cell": {"a": 5.864, "b": 10.302, "c": 6.697, "beta": 107.3}, "sites": [["Fe", "4g", 0, 0.1762, 0], ["P", "4i", 0.4467, 0, 0.829], ["S", "4i", 0.239, 0, 0.2395], ["S", "8j", 0.2476, 0.3336, 0.2481]], "relaxed_in": "r²SCAN+rVV10", "starting_structure": "a measured one from the Crystallography Open Database"}, "ground_state": {"method": "r²SCAN+rVV10", "program": "dft", "energy_above_hull_meV_per_atom": 6, "magnetic_order": "antiferromagnetic"}, "notes_on_the_results": {"notes": ["With an atom moved, the Berry phase couldn't be found, as happens where a gap nearly closes."]}, "run_times": {"this_calculation": ["r²SCAN+rVV10 finite-difference Γ-point phonons with their ground state (20 atoms, 120 k-points, spin-polarised): 67 min on 16 vCPUs (Intel Xeon).", "r²SCAN+rVV10 single point with Berry-phase polarisation, stopped by an error, 2 runs (20 atoms, 175 k-points, spin-polarised): 1.9 to 2.1 min each on 16 vCPUs (AMD EPYC).", "Together these used 19 vCPU-hours."]}}